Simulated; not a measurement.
{"formula": "Cu2InGaSe4", "space_group": "I-42m", "property": "Pockels effect", "method": {"name": "r²SCAN perturbation theory for χ⁽²⁾, the Raman tensors, the Born charges and the vibrations at Γ, in a clamped cell at 0 K and at low optical frequency", "program": "The DFT code, with our own scripts for combining those by Veithen, Gonze and Ghosez's formula", "known_error": "The error of these figures isn't known, since our tests against measurement counted no such run."}, "notes": ["Copper's filled 3d levels lie too high in r²SCAN, which often makes the gap far too narrow, so the electrons' response may be several times too large.", "The remaining notes are on the crystal's structure and ground state.", "r²SCAN puts Cu's and Ag's filled d levels too high, so such a compound's gap is typically 0.6 to 1.1 eV too narrow, and can close."], "caution": "Some of these results are doubtful; see the notes after them.", "values": {"largest_r_pm_per_V": null, "largest_n3r_pm_per_V": null, "largest_n3r_over_the_permittivity_along_the_field_pm_per_V": null}, "structure": {"cell": {"a": 5.708, "c": 11.356}, "sites": [["Cu", "4d", 0, 0.5, 0.25], ["In", "2a", 0, 0, 0], ["Ga", "2b", 0, 0, 0.5], ["Se", "8i", 0.2359, 0.2359, 0.3658]], "relaxed_in": "r²SCAN", "starting_structure": "a calculated one from the Alexandria database"}, "ground_state": {"method": "r²SCAN", "program": "dft", "energy_above_hull_meV_per_atom": 5, "magnetic_order": "none"}, "notes_on_the_results": {"notes": ["This run failed a check, so its figures are only in these notes, as calculated, and aren't given as values. In r²SCAN the gap is only 0.11 eV, under our limit of 0.3 eV, below which a response of third order may be far off. In r²SCAN the least direct gap is only 0.11 eV, under our limit of 0.7 eV, below which a response of third order depends strongly on the gap, and may not be converged. In r²SCAN the least direct gap is only 0.11 eV, under our limit of 0.3 eV, below which the response to a field may not be converged.", "The electrons' response keeps r²SCAN's own gap, which is about 0.1 eV on its k-mesh, though a mesh can miss the band edges. The cell is clamped, as above its acoustic resonances, so the part that a piezoelectric strain adds is left out.", "r in pm/V, with its electrons' and its ions' parts in brackets, and x, y and z along a, b and c: r₆₃ = +8.98 (+8.07, +0.91), r₄₁ = +7.41 (+8.16, −0.75), and symmetry gives the rest.", "The largest coefficient for any polarisation of the light and direction of the field is 9.32 pm/V, for light polarised at θ = 63° from z and φ = 45° from x, and a field at θ = 40° from z and φ = 45° from x. The clamped permittivity along that field is 14.5.", "Of that coefficient, taken as positive, the electrons give +9.17 pm/V and the ions +0.15. The ions' largest parts come from the vibrations at 183 cm⁻¹ (+0.90 pm/V, with its kinetic energy 53% on Se and 42% on Cu), 225 cm⁻¹ (−0.67 pm/V, with 50% on Se and 49% on Ga) and 202 cm⁻¹ (−0.58 pm/V, with 66% on Se and 30% on In).", "The electrons' refractive index n at low frequency is 3.476 for light polarised across c and 3.456 along it. A field E changes the refractive index n by −n³rE/2.", "The product n³r reaches 390 pm/V, for about the same light and field as r.", "The ratio of n³r to the clamped permittivity along the field reaches 27.5 pm/V, for light polarised at θ = 74° from z and φ = 45° from x, and a field at θ = 21° from z and φ = 45° from x. There n is 3.475, the clamped permittivity is 14.0, and r is 9.15 pm/V, of which the electrons give +8.51 pm/V and the ions +0.65. The ions' largest parts come from the vibrations at 142 cm⁻¹ (+0.65 pm/V, with its kinetic energy 78% on Cu and 15% on Se) and 183 cm⁻¹ (+0.32 pm/V, with 53% on Se and 42% on Cu)."]}, "run_times": {"this_property": ["r²SCAN DFPT Raman tensors and χ⁽²⁾ with their ground state (8 atoms, 4×4×4 k-mesh, 13×13×13 k-mesh for the density and further k-points of its own for the field's response): 12 min on 16 vCPUs (AMD EPYC).", "r²SCAN DFPT Γ-point phonons, permittivity and Born charges with their ground state (8 atoms, 200 k-points, 13×13×13 k-mesh for the density and further k-points of its own for the field's response): 2.2 min on 16 vCPUs (AMD EPYC).", "Together these used 3.8 vCPU-hours."]}}